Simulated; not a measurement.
{"formula": "La4Ag3Sn", "space_group": "I4/mmm", "property": "relaxed structure and formation energy", "method": {"name": "r²SCAN", "program": "dft", "known_error": "On alloys and other crystals with few anions or none in our tests, it missed measured formation enthalpies by 0.05 eV per atom and volumes by 1.5% on average. Its competing phases and elements may have used any of our builds. Put on one zero, their energies agreed within 0.13 meV per atom in nine of ten, but about one magnetic run in fifty ended in another state."}, "notes": ["A learned potential took the relaxation's first steps, and DFT finished it. No distortion of lower symmetry was looked for, except any that an order of spins or orbitals brings, so the crystal may be unstable against one.", "The values with spin–orbit coupling rest on a further run, with no atom moved and the spins started along c. All the others leave it out.", "The hull is built from a list of measured and predicted phases of these elements, in the same method. Most of those were relaxed by a learned potential and then loosely by DFT, which in a few left the potential's cell as it was.", "In our tests the cohesive energies of 22 transition metals missed by 0.4 eV per atom on average, and a compound carries its elements' errors in proportion.", "The states at the Fermi level are averaged over about 0.1 eV.", "A label such as Ag1 counts that element's sites, in the structure's order.", "The formation energy is relative to double hcp La, fcc Ag and grey Sn.", "Our list of phases has no other structure of this formula, so none was compared.", "r²SCAN puts grey tin, the reference for Sn, about 0.1 eV per atom too far below white tin, the metal (against the real difference in Mehl et al., arXiv:2010.07168). So a metal's formation energy can be about 0.1 eV too high for each Sn atom, as our fit to measured intermetallics also finds, with a wide scatter. That changes its energy above the hull only where elemental Sn is a competing phase."], "caution": "Some of these results are doubtful; see the notes after them.", "values": {"formation_energy_eV_per_atom": -0.418, "energy_above_hull_meV_per_atom": 47, "cohesive_energy_eV_per_atom": 3.87, "band_gap_eV": 0.0, "states_at_fermi_level_per_eV_per_atom": 0.88, "unenhanced_sommerfeld_coefficient_mJ_per_K2_per_mol_of_atoms": 2.06, "density_g_per_cm3": 7.21, "volume_Å3_per_atom": 28.71, "magnetic_order": "ferromagnetic", "kind_of_order_is_decided_in_this_method": false, "net_moment_μB_per_formula_unit": 0.84, "formation_energy_with_spin_orbit_eV_per_atom": -0.42, "band_gap_with_spin_orbit_eV": 0.0, "states_at_fermi_level_with_spin_orbit_per_eV_per_atom": 0.88, "dimensions_of_bonding": 3, "is_polar": false, "nearest_neighbours_Å": {"La–Ag": 3.28, "La–Sn": 3.36}, "neighbours": {"La": "6 Ag (2 at 3.28 and 4 at 3.36 Å), 2 Sn at 3.36 Å and 6 La (1 at 3.81, 4 at 3.85 and 1 at 3.93 Å)", "Ag1": "8 La at 3.36 Å and 2 Ag at 3.80 Å", "Ag2": "8 La (4 at 3.28 and 4 at 3.36 Å) and 5 Ag (1 at 3.80 and 4 at 3.85 Å)", "Sn": "8 La at 3.36 Å"}, "shortest_distances_of_other_pairs_Å": {"Ag–Sn": 3.85}, "lowest_mixture_of_other_formulas": [{"formula": "LaAg", "space_group": "Pnma", "share_of_atoms": 0.583, "formation_energy_eV_per_atom": -0.268, "structure_is_by_analogy": true}, {"formula": "La4Sn3", "space_group": "I-43d", "share_of_atoms": 0.292, "formation_energy_eV_per_atom": -0.931, "structure_is_by_analogy": true}, {"formula": "LaAg2", "space_group": "Imma", "share_of_atoms": 0.125, "formation_energy_eV_per_atom": -0.3, "structure_is_from": "the Materials Project"}], "energy_above_that_mixture_meV_per_atom": 47}, "structure": {"cell": {"a": 5.448, "c": 15.479}, "sites": [["La", "8g", 0, 0.5, 0.127], ["Ag", "2a", 0, 0, 0], ["Ag", "4e", 0, 0, 0.2455], ["Sn", "2b", 0, 0, 0.5]], "relaxed_in": "r²SCAN", "before_relaxation": {"source": "a calculated one from the Alexandria database", "space_group": "I4/mmm", "cell": {"a": 5.475, "c": 15.391}, "sites": [["La", "8g", 0, 0.5, 0.1263], ["Ag", "2a", 0, 0, 0], ["Ag", "4e", 0, 0, 0.248], ["Sn", "2b", 0, 0, 0.5]]}}, "notes_on_the_results": {"notes": ["The magnetic order is undecided, since a rougher run with opposed spins, which are slight within the atomic spheres, ended near or below parallel spins and wasn't followed up. DFT often gives a metal weak moments that the real one lacks, so this one's may not be real."]}, "run_times": {"relaxation_and_ground_state": ["The learned potential PET-MAD, first guess at the structure, which DFT may not use (8 atoms): 13 s on 4 vCPUs (AMD EPYC).", "r²SCAN single point, 9 runs (8 atoms): from 11 s (200 k-points, light settings) to 48 s (392 k-points, spin-polarised) on 4 vCPUs (AMD EPYC), summing to 3.4 min.", "r²SCAN single point, 2 runs (16 atoms, 100 k-points, spin-polarised, light settings): 19 to 26 s each on 16 vCPUs (AMD EPYC).", "r²SCAN relaxation (8 atoms, 200 k-points, spin-polarised, 4 steps): 18 s on 16 vCPUs (AMD EPYC).", "r²SCAN single point with band energies (8 atoms, 392 k-points, bands at 99 k-points, spin-polarised): 16 s on 16 vCPUs (AMD EPYC).", "r²SCAN single point with density of states (8 atoms, 147 k-points, 1,176-point k-mesh for the density of states, spin-polarised): 19 s on 16 vCPUs (AMD EPYC).", "r²SCAN+SOC single point with density of states (8 atoms, 147 k-points, 1,176-point k-mesh for the density of states): 50 s on 16 vCPUs (AMD EPYC).", "Together these used 54 vCPU-minutes."]}}